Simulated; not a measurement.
{"series": "added Br (1/2 for each (1×1) cell), on bare close-packed faces of the class: metal", "what_changes": "the material, and with it the slab's cell and thickness", "about": "These values are gathered from the members' own records, and the series may have further members that aren't given here. A pair of members is compared in the methods that have both. The methods disagree on it if two put it in opposite orders, each by more than any stated margin, and it's otherwise too close to tell if one is within that margin. Signs are counted likewise. A percentage is null where the mean size is within the margin. Agreement between methods doesn't show that they're right.", "quantities": [{"quantity": "the mean energy of 1/2 Br₂(g) → Br(surface), in eV", "methods_and_checks": ["r²SCAN+rVV10, on the lowest structures that a search on learned potentials and DFT's relaxations found. A mean or a change counts from the starting surface. RPBE and rev-vdW-DF2 are single points on the r²SCAN+rVV10 structures and lattice, and of those only rev-vdW-DF2 has dispersion. The cell keeps the untreated lattice, so a modified layer can be strained. Energies have no zero-point, thermal or spin–orbit terms, and none is a barrier. Against measurements, r²SCAN+rVV10 overbound atoms on metals by a mean 12% of their bonds (28% for halogens), where RPBE erred by 5%, and its shifts of levels were off by 38%. Both missed our marks."], "members": [{"member": "bare Ag(111), at 6.9 per nm²", "note": "Back bonds broken in the cell: 8. Added atoms that lie beneath a neighbour: 0. Atoms other than H, N, O, S and halogens that lie over 1.2 Å from the starting places that they best match: 1 Ag (up to 5.2 Å; 1 lifted by over 1.5 Å, and at most 2.4). New bonds among the surface's own atoms: 2 Ag–Ag.", "r²SCAN+rVV10": -1.69, "RPBE": -0.9, "rev-vdW-DF2": -1.38}, {"member": "bare Al(111), at 7.3 per nm²", "note": "Back bonds broken in the cell: 9. Added atoms that lie beneath a neighbour: 3. Atoms other than H, N, O, S and halogens that lie over 1.2 Å from the starting places that they best match: 1 Al (up to 5.8 Å; 1 lifted by over 1.5 Å, and at most 3.8).", "r²SCAN+rVV10": -1.94, "RPBE": -1.46, "rev-vdW-DF2": -1.82}, {"member": "bare Cu(111), at 9.1 per nm²", "note": "Back bonds broken in the cell: 8. Added atoms that lie beneath a neighbour: 0. Atoms other than H, N, O, S and halogens that lie over 1.2 Å from the starting places that they best match: 1 Cu (up to 4.3 Å; 1 lifted by over 1.5 Å, and at most 2.2). New bonds among the surface's own atoms: 2 Cu–Cu.", "r²SCAN+rVV10": -1.59, "RPBE": -0.8, "rev-vdW-DF2": -1.31}, {"member": "bare Ir(111), at 7.9 per nm²", "note": "The added atoms lie on the surface, and break none of its back bonds.", "r²SCAN+rVV10": -1.72, "RPBE": -0.87, "rev-vdW-DF2": -1.49}, {"member": "bare Pd(111), at 7.6 per nm²", "note": "Back bonds broken in the cell: 8. Added atoms that lie beneath a neighbour: 0. Atoms other than H, N, O, S and halogens that lie over 1.2 Å from the starting places that they best match: 1 Pd (up to 5.4 Å; 1 lifted by over 1.5 Å, and at most 2.4). New bonds among the surface's own atoms: 1 Pd–Pd. A structure with no broken back bond, and no added atom beneath a neighbour, is within 0.01 eV for each added atom, which is too near to rank. Its own record lists a doubt.", "r²SCAN+rVV10": -1.58, "RPBE": -0.78, "rev-vdW-DF2": -1.35}, {"member": "bare Pt(111), at 7.5 per nm²", "note": "Back bonds broken in the cell: 9. Added atoms that lie beneath a neighbour: 1. Atoms other than H, N, O, S and halogens that lie over 1.2 Å from the starting places that they best match: 1 Pt (up to 5.3 Å; 1 lifted by over 1.5 Å, and at most 2.7). New bonds among the surface's own atoms: 1 Pt–Pt. A structure with no broken back bond, and no added atom beneath a neighbour, is within 0.01 eV for each added atom, which is too near to rank. Its own record lists a doubt.", "r²SCAN+rVV10": -1.45, "RPBE": -0.74, "rev-vdW-DF2": -1.24}, {"member": "bare Rh(111), at 8.0 per nm²", "note": "The added atoms lie on the surface, and break none of its back bonds. Its own record lists a doubt.", "r²SCAN+rVV10": -1.85, "RPBE": -0.98, "rev-vdW-DF2": -1.62}, {"member": "bare Ru(0001), at 7.9 per nm²", "note": "The added atoms lie on the surface, and break none of its back bonds.", "r²SCAN+rVV10": -2.26, "RPBE": -1.38, "rev-vdW-DF2": -2.01}], "agreement": {"margin": 0.03, "all methods": {"on_each_member's_sign": {"agree": 8, "disagree": 0}, "on_each_pair's_order": {"agree": 24, "disagree": 1, "too_close_to_tell": 3}}, "RPBE against r²SCAN+rVV10": {"on_each_member's_sign": {"agree": 8, "disagree": 0}, "on_each_pair's_order": {"agree": 25, "disagree": 1, "too_close_to_tell": 2}, "mean_difference": 0.771, "mean_absolute_difference_as_percent_of_the_mean_size": 43.8, "mean_absolute_difference_in_changes_between_members_as_percent_of_their_mean_size": 45.8}, "rev-vdW-DF2 against r²SCAN+rVV10": {"on_each_member's_sign": {"agree": 8, "disagree": 0}, "on_each_pair's_order": {"agree": 25, "disagree": 0, "too_close_to_tell": 3}, "mean_difference": 0.232, "mean_absolute_difference_as_percent_of_the_mean_size": 13.2, "mean_absolute_difference_in_changes_between_members_as_percent_of_their_mean_size": 21.0}}}, {"quantity": "the change of the work function, in eV", "methods_and_checks": [{"for": ["bare Ag(111), at 6.9 per nm²", "bare Al(111), at 7.3 per nm²", "bare Cu(111), at 9.1 per nm²", "bare Pd(111), at 7.6 per nm²", "bare Pt(111), at 7.5 per nm²"], "about": "r²SCAN+rVV10, on the lowest structures that a search on learned potentials and DFT's relaxations found. A mean or a change counts from the starting surface. RPBE and rev-vdW-DF2 are single points on the r²SCAN+rVV10 structures and lattice, and of those only rev-vdW-DF2 has dispersion. The cell keeps the untreated lattice, so a modified layer can be strained. Energies have no zero-point, thermal or spin–orbit terms, and none is a barrier. Against measurements, r²SCAN+rVV10 overbound atoms on metals by a mean 12% of their bonds (28% for halogens), where RPBE erred by 5%, and its shifts of levels were off by 38%. Both missed our marks. A rebuilt layer's shift of levels depends on the structure that its search ended in, which all the methods share. In 76 such layers a second search moved it by a mean 22% (0.24 eV) in r²SCAN+rVV10, and by up to 2 eV, with a change of sign. It moved 78 plain overlayers' shifts by a mean 4%, and seven of those by 0.05 to 0.5 eV."}, {"for": ["bare Ir(111), at 7.9 per nm²", "bare Rh(111), at 8.0 per nm²", "bare Ru(0001), at 7.9 per nm²"], "about": "r²SCAN+rVV10, on the lowest structures that a search on learned potentials and DFT's relaxations found. A mean or a change counts from the starting surface. RPBE and rev-vdW-DF2 are single points on the r²SCAN+rVV10 structures and lattice, and of those only rev-vdW-DF2 has dispersion. The cell keeps the untreated lattice, so a modified layer can be strained. Energies have no zero-point, thermal or spin–orbit terms, and none is a barrier. Against measurements, r²SCAN+rVV10 overbound atoms on metals by a mean 12% of their bonds (28% for halogens), where RPBE erred by 5%, and its shifts of levels were off by 38%. Both missed our marks."}], "members": [{"member": "bare Ag(111), at 6.9 per nm²", "r²SCAN+rVV10": 1.11, "RPBE": 1.07, "rev-vdW-DF2": 0.93}, {"member": "bare Al(111), at 7.3 per nm²", "r²SCAN+rVV10": 1.11, "RPBE": 1.11, "rev-vdW-DF2": 1.12}, {"member": "bare Cu(111), at 9.1 per nm²", "r²SCAN+rVV10": 1.57, "RPBE": 1.5, "rev-vdW-DF2": 1.37}, {"member": "bare Ir(111), at 7.9 per nm²", "r²SCAN+rVV10": -0.17, "RPBE": -0.24, "rev-vdW-DF2": -0.36}, {"member": "bare Pd(111), at 7.6 per nm²", "note": "Its own record lists a doubt.", "r²SCAN+rVV10": 0.25, "RPBE": 0.15, "rev-vdW-DF2": 0.0}, {"member": "bare Pt(111), at 7.5 per nm²", "note": "Its own record lists a doubt.", "r²SCAN+rVV10": -0.28, "RPBE": -0.27, "rev-vdW-DF2": -0.41}, {"member": "bare Rh(111), at 8.0 per nm²", "note": "Its own record lists a doubt.", "r²SCAN+rVV10": 0.09, "RPBE": 0.0, "rev-vdW-DF2": -0.16}, {"member": "bare Ru(0001), at 7.9 per nm²", "r²SCAN+rVV10": 0.04, "RPBE": 0.0, "rev-vdW-DF2": -0.13}], "agreement": {"margin": 0.03, "all methods": {"on_each_member's_sign": {"agree": 5, "disagree": 2, "too_close_to_tell": 1}, "on_each_pair's_order": {"agree": 25, "disagree": 0, "too_close_to_tell": 3}}, "RPBE against r²SCAN+rVV10": {"on_each_member's_sign": {"agree": 6, "disagree": 0, "too_close_to_tell": 2}, "on_each_pair's_order": {"agree": 25, "disagree": 0, "too_close_to_tell": 3}, "mean_difference": -0.05, "mean_absolute_difference_as_percent_of_the_mean_size": 9.1, "mean_absolute_difference_in_changes_between_members_as_percent_of_their_mean_size": 5.9}, "rev-vdW-DF2 against r²SCAN+rVV10": {"on_each_member's_sign": {"agree": 5, "disagree": 2, "too_close_to_tell": 1}, "on_each_pair's_order": {"agree": 26, "disagree": 0, "too_close_to_tell": 2}, "mean_difference": -0.17, "mean_absolute_difference_as_percent_of_the_mean_size": 29.9, "mean_absolute_difference_in_changes_between_members_as_percent_of_their_mean_size": 11.1}}}]}